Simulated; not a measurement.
{"series": "Guests making the same hops into vacancies of amorphous Ti₃₈B₂₅N₃₇, in which only the guest changes", "guest": "Nb", "host": "amorphous Ti₃₈B₂₅N₃₇", "what": "One Nb atom on a site of Ti, hopping into a vacancy of that site's element beside it. A real glass needn't diffuse by vacancies, which can close up, above all when it's warm.", "method": "Plane-wave PAW DFT in our DFT code, in neutral cells at the host's own lattice, with a Gaussian smearing of 0.1 eV and no vibrational terms. r²SCAN relaxed the atoms to about 0.025 eV/Å, and ran climbing-image elastic bands to 0.06, at the one k-point (¼, ¼, ¼) and without the program's default test that a top has only one unstable direction. Its energies are single points with a search for lower electronic states, on a shifted 2×2×2 mesh, with a smooth cutoff centred on 510 eV, and are extrapolated to no smearing. PBEsol and RPBE have the same structures, scaled to the host's volume in that functional, with no relaxation or search of their own, so a very low barrier can come out negative. They start from r²SCAN's state, or for a foreign guest from V to Ni afresh, with a moment on it.", "search": "The learned potential PET-MAD-S 1.6 tried 24 random vacancies, each with up to three of its nearest like atoms. 24 stayed open at both ends of a hop with a barrier, and each took its easiest such hop. r²SCAN ran 12 of them for the host's own atom, and these are among those that it confirmed. So they aren't a fair sample of all its sites, and probably favour that atom over a guest. A guest starts from that atom's band. The potential also relaxed three bowed paths for it, and r²SCAN ran the lowest that went another way, if that was about as low. Other neighbours' hops, and the vacancy's way back round the guest, weren't tried.", "definitions": "The substitution energy is that of exchanging a host atom for the guest, with both elements as reservoirs. It and the binding count from any lower state to which the host relaxed once its atom was put back (host_settled_by_eV). A vacancy's formation energy is against its own element too. The binding is positive where the guest makes the vacancy cheaper to form. The barrier is the path's top over its start. The activation over the host's own atom is the guest's barrier, less that atom's on the same hop and less the binding. An element's reference is its crystal, relaxed in each functional: body-centred cubic Nb; hexagonal close-packed Ti. A rate is (kT/h) exp(−barrier/kT), with that prefactor assumed, for a guest that is already at the start. It ignores the hop back, and so is no rate of diffusion. Neighbours lie within 0.45 Å of the sum of the two covalent radii. Charges and volumes are Bader's, and are null where the program warned of unstable basins at or beside the guest, and for Be, whose charges proved erratic. Moments are Hirshfeld's, and in a host that is otherwise no magnet a small one on the cell alone may be an artefact. atoms_near lists those within 3.6 Å of the guest, by their x, y and z from it in Å. band is at the one k-point, and gives each image's distance of the guest from its start in Å, and its energy in eV. Of the other bands, an unfinished one was usually stopped as too high, so its top is no saddle, and one to no well ends under 0.05 eV below its top. band's_warnings are the program's own codes. estimated_change_at_a_relaxed_volume_eV comes from the pressures and the bulk modulus, and isn't included in any value.", "lab_check": "This sort of host hasn't been checked. In metallic glasses, changes between guests in the main method's mean activation over the host's own atom missed those in measured activation energies of diffusion by 105% of their size.", "known_errors": "Sites differ, and one guest's barriers in one host scatter by a median 60% of their mean. A missed path leaves a barrier too high. Twice as many bowed paths from another seed moved 48 barriers by a mean of 0.000 eV (0.0% of their mean size). Going from the one k-point to the mesh moved 1309 barriers of voids and vacancies by a mean of 0.05 eV (5% of their mean size), and a 3×3×3 mesh then moved 16 voids' barriers by a mean of 0.02 eV (1% of their mean size). VASP's r²SCAN, on the same structures, differed from 23 barriers by a mean of 0.005 eV (0.5% of their mean size). The test of a top's order left 13 voids' barriers unchanged, 12 of them in metallic glasses. Three more, in trial cells of nitrides, gave no comparison, as the repeat found a lower start. No larger cell was tried.", "the_host": {"cells": "3 periodic cells with no surface, chosen from four or five for a low energy and no strong Bragg peak, though so small a cell can be partly ordered or demixed. Learned potentials quenched them from the melt (NEP89, under 1 GPa, at about 7 and 8 K/ps; PET-MAD-S 1.6 at about 300 K/ps), with springs to keep hot anions from pairing. The learned PET-MAD-S 1.6 annealed each briefly and kept whichever of 400 or more local disturbances, swaps of unlike atoms among them, lowered it, and r²SCAN relaxed it to about zero stress. Such a glass can still settle further, and a deposited film can be more porous, less pure or crystalline.", "atoms_in_a_cell": {"B": 30, "N": 45, "Ti": 45}, "in_r²SCAN_without_spin": {"density_g_cm3": 4.27, "one_cell's_rough_bulk_modulus_GPa": 180, "states_at_the_Fermi_level_per_eV_and_atom": 0.31, "mean_Bader_charges_e": {"B": 0.27, "N": -1.88, "Ti": 1.7}}}, "over_the_hops": {"on_Ti_sites": {"substitution_energy_eV": {"count": 4, "mean": {"r²SCAN": 1.16, "PBEsol": 1.07, "RPBE": 1.03}, "r²SCAN's_range": [0.82, 1.38], "r²SCAN's_standard_error": 0.12, "methods'_agreement_beyond_0.05_eV": {"on_each_member's_sign": {"agree": 4, "disagree": 0}, "on_each_pair's_order": {"agree": 5, "disagree": 0, "too_close_to_tell": 1}}}, "binding_to_the_vacancy_eV": {"count": 4, "mean": {"r²SCAN": -0.01, "PBEsol": 0.04, "RPBE": -0.02}, "r²SCAN's_range": [-0.12, 0.05], "r²SCAN's_standard_error": 0.04, "methods'_agreement_beyond_0.05_eV": {"on_each_member's_sign": {"agree": 0, "disagree": 0, "too_close_to_tell": 4}, "on_each_pair's_order": {"agree": 3, "disagree": 0, "too_close_to_tell": 3}}}, "barrier_eV": {"count": 4, "mean": {"r²SCAN": 1.57, "PBEsol": 1.65, "RPBE": 1.56}, "r²SCAN's_range": [0.98, 2.18], "r²SCAN's_standard_error": 0.29, "methods'_agreement_beyond_0.05_eV": {"on_each_member's_sign": {"agree": 4, "disagree": 0}, "on_each_pair's_order": {"agree": 6, "disagree": 0}}}, "activation_over_the_host's_own_atom_eV": {"count": 4, "mean": {"r²SCAN": 0.38, "PBEsol": 0.37, "RPBE": 0.42}, "r²SCAN's_range": [0.05, 0.61], "r²SCAN's_standard_error": 0.13, "methods'_agreement_beyond_0.05_eV": {"on_each_member's_sign": {"agree": 3, "disagree": 0, "too_close_to_tell": 1}, "on_each_pair's_order": {"agree": 6, "disagree": 0}}}}}, "hops": [{"hop": 1, "cell": 1, "between_sites_of": "Ti", "barrier_eV": {"r²SCAN": 1.94, "PBEsol": 1.87, "RPBE": 1.88}, "end_over_start_eV": {"r²SCAN": 0.23, "PBEsol": 0.09, "RPBE": 0.24}, "substitution_energy_eV": {"r²SCAN": 0.82, "PBEsol": 0.75, "RPBE": 0.71}, "binding_to_the_vacancy_eV": {"r²SCAN": 0.04, "PBEsol": 0.01, "RPBE": 0.02}, "activation_over_the_host's_own_atom_eV": {"r²SCAN": 0.31, "PBEsol": 0.29, "RPBE": 0.35}, "barrier_of_the_host's_own_atom_eV": {"r²SCAN": 1.59, "PBEsol": 1.57, "RPBE": 1.51}, "vacancy's_formation_energy_with_no_guest_eV": {"PBEsol": 3.95, "RPBE": 3.15}, "log10_of_the_hop's_rate_per_s": {"100 °C": {"r²SCAN": -13.4, "PBEsol": -12.4, "RPBE": -12.5, "spread": 1.0}, "400 °C": {"r²SCAN": -1.4, "PBEsol": -0.9, "RPBE": -0.9, "spread": 0.5}}, "in_r²SCAN": {"with_no_vacancy": {"distance_from_the_site_Å": 0.0, "neighbours": {"B": {"count": 2, "shortest_Å": 2.36, "mean_Å": 2.37}, "N": {"count": 4, "shortest_Å": 2.09, "mean_Å": 2.19}, "Ti": {"count": 8, "shortest_Å": 2.76, "mean_Å": 3.0}}, "charge_e": 1.44, "volume_Å³": 13.8, "moment_μB": 0.0}, "at_the_start": {"neighbours": {"B": {"count": 2, "shortest_Å": 2.31, "mean_Å": 2.33}, "N": {"count": 4, "shortest_Å": 2.11, "mean_Å": 2.19}, "Ti": {"count": 7, "shortest_Å": 2.71, "mean_Å": 3.02}}, "charge_e": 1.57, "volume_Å³": 13.6, "moment_μB": 0.0, "atoms_near": "N -1.04 -1.57 0.96; N -1.36 1.22 1.09; N -0.74 1.66 -1.28; B 0.16 -0.95 -2.10; N 1.75 1.46 0.42; B 2.17 0.14 0.90; Ti 0.14 2.71 0.16; Ti -0.67 -2.71 -0.67; Ti -2.55 -0.35 1.41; Ti 2.19 -1.74 -1.03; Ti -1.79 0.37 -2.35; Ti 1.59 -1.48 2.42; Ti -2.53 2.28 -0.23; B 0.69 -2.46 -2.51"}, "at_the_top": {"neighbours": {"B": {"count": 3, "shortest_Å": 2.14, "mean_Å": 2.47}, "N": {"count": 4, "shortest_Å": 2.03, "mean_Å": 2.28}, "Ti": {"count": 8, "shortest_Å": 2.81, "mean_Å": 3.26}}, "charge_e": 1.75, "volume_Å³": 13.6, "moment_μB": 0.0, "atoms_near": "N -1.43 1.21 -0.76; B -0.61 -1.67 -1.19; N 1.27 0.99 1.53; N 1.94 -0.79 -0.82; B 1.58 -0.34 1.98; N -1.74 0.69 1.85; B -0.65 -0.60 -2.58; Ti -0.31 2.30 1.57; Ti 1.55 -2.51 0.02; N 0.25 0.48 -2.90; Ti -2.57 -0.37 -1.47; Ti 1.39 -1.39 -2.67; N 2.38 1.87 -1.49; Ti -1.27 -3.17 0.49; B 0.09 -3.10 -1.52; Ti -2.95 1.76 0.60; Ti 2.51 2.41 0.44; N -1.95 -2.25 2.02"}, "moving_most_across_the_top": "the guest", "at_the_end": {"neighbours": {"B": {"count": 2, "shortest_Å": 2.28, "mean_Å": 2.34}, "N": {"count": 5, "shortest_Å": 2.06, "mean_Å": 2.18}, "Ti": {"count": 8, "shortest_Å": 2.82, "mean_Å": 3.06}}, "charge_e": 1.93, "volume_Å³": 11.6, "moment_μB": 0.0, "cell's_moment_μB": 0.4}, "jump_Å": 2.48, "neighbours_left_behind": 7, "other_atoms_that_moved_over_1_Å": [], "band": [[0.0, 0.0], [0.0, 0.12], [0.2, 0.57], [0.7, 1.63], [1.3, 2.01], [1.9, 1.39], [2.4, 0.52], [2.5, 0.32]], "moved_with_spin": false, "rise_in_the_cell's_pressure_from_start_to_top_GPa": 0.22, "estimated_change_at_a_relaxed_volume_eV": {"barrier": 0.0}}}, {"hop": 2, "cell": 2, "between_sites_of": "Ti", "doubts": ["Some of these results are doubtful; see the notes after them."], "barrier_eV": {"r²SCAN": 2.18, "PBEsol": 2.52, "RPBE": 2.22}, "end_over_start_eV": {"r²SCAN": -0.3, "PBEsol": -0.17, "RPBE": -0.14}, "substitution_energy_eV": {"r²SCAN": 1.38, "PBEsol": 1.26, "RPBE": 1.23}, "binding_to_the_vacancy_eV": {"r²SCAN": -0.01, "PBEsol": 0.02, "RPBE": -0.01}, "activation_over_the_host's_own_atom_eV": {"r²SCAN": 0.61, "PBEsol": 0.71, "RPBE": 0.7}, "barrier_of_the_host's_own_atom_eV": {"r²SCAN": 1.58, "PBEsol": 1.79, "RPBE": 1.52}, "vacancy's_formation_energy_with_no_guest_eV": {"r²SCAN": 2.52, "PBEsol": 2.88, "RPBE": 2.03}, "log10_of_the_hop's_rate_per_s": {"100 °C": {"r²SCAN": -16.6, "PBEsol": -21.2, "RPBE": -17.1, "spread": 4.6}, "400 °C": {"r²SCAN": -3.2, "PBEsol": -5.8, "RPBE": -3.5, "spread": 2.6}}, "in_r²SCAN": {"with_no_vacancy": {"distance_from_the_site_Å": 0.1, "neighbours": {"B": {"count": 5, "shortest_Å": 2.29, "mean_Å": 2.53}, "N": {"count": 4, "shortest_Å": 2.03, "mean_Å": 2.16}, "Ti": {"count": 6, "shortest_Å": 3.01, "mean_Å": 3.22}}, "charge_e": 1.8, "volume_Å³": 12.8, "moment_μB": 0.0}, "at_the_start": {"neighbours": {"B": {"count": 5, "shortest_Å": 2.31, "mean_Å": 2.55}, "N": {"count": 4, "shortest_Å": 2.06, "mean_Å": 2.1}, "Ti": {"count": 5, "shortest_Å": 3.09, "mean_Å": 3.25}}, "charge_e": 2.06, "volume_Å³": 12.2, "moment_μB": 0.0, "atoms_near": "N -0.80 0.79 -1.72; N -0.33 -1.94 -0.62; N -1.11 0.33 1.78; N 1.94 -0.11 0.92; B 2.01 1.14 0.10; B 0.50 0.34 -2.28; B 1.95 0.72 -1.54; B -0.34 1.53 2.25; B 1.02 2.55 0.31; N -0.04 2.65 1.33; Ti -1.45 -1.39 -2.34; Ti 1.44 -0.63 2.77; Ti -2.12 -1.32 2.00; Ti 1.53 -1.93 -2.13; N 0.53 -0.70 -3.31; B -0.24 -3.24 -1.34; Ti 0.26 2.75 -2.23; N 0.82 1.36 3.18"}, "at_the_top": {"neighbours": {"B": {"count": 4, "shortest_Å": 2.34, "mean_Å": 2.56}, "N": {"count": 3, "shortest_Å": 1.97, "mean_Å": 2.02}, "Ti": {"count": 4, "shortest_Å": 3.11, "mean_Å": 3.44}}, "charge_e": 1.86, "volume_Å³": 15.5, "moment_μB": 0.8, "cell's_moment_μB": 1.4, "moment's_size_in_each_method_μB": {"r²SCAN": 0.8, "PBEsol": 0.4, "RPBE": 0.8}, "atoms_near": "N 0.07 -0.17 -1.97; N -0.36 -0.72 1.86; N 0.72 1.50 1.22; B 1.88 1.39 0.19; B 0.51 0.43 2.31; B 2.70 -0.17 0.01; B 1.36 -0.80 -2.31; N -2.93 0.28 -0.67; Ti 1.18 1.62 -2.37; B 2.84 -0.46 -1.66; N 2.08 2.51 -0.78; N 0.52 -3.21 -0.89; Ti -1.22 -2.48 1.96; N 3.06 -1.21 0.92; N 1.74 0.20 3.05; N -0.45 3.00 -1.81"}, "moving_most_across_the_top": "the guest", "at_the_end": {"neighbours": {"B": {"count": 2, "shortest_Å": 2.4, "mean_Å": 2.48}, "N": {"count": 5, "shortest_Å": 2.09, "mean_Å": 2.17}, "Ti": {"count": 6, "shortest_Å": 2.86, "mean_Å": 3.25}}, "charge_e": 2.02, "volume_Å³": 12.3, "moment_μB": 0.0}, "jump_Å": 2.78, "neighbours_left_behind": 9, "other_atoms_that_moved_over_1_Å": [], "band": [[0.0, 0.0], [0.4, 0.34], [0.9, 1.22], [1.4, 2.38], [2.1, 1.2], [2.7, 0.2], [2.8, -0.21]], "moved_with_spin": false, "rise_in_the_cell's_pressure_from_start_to_top_GPa": 0.51, "estimated_change_at_a_relaxed_volume_eV": {"barrier": -0.03}}, "notes_on_the_results": {"doubts": ["The single points' electronic states put r²SCAN's barrier about 0.1 eV lower than those in which the atoms were moved."]}}, {"hop": 3, "cell": 2, "between_sites_of": "Ti", "barrier_eV": {"r²SCAN": 0.98, "PBEsol": 0.93, "RPBE": 1.02}, "end_over_start_eV": {"r²SCAN": -0.7, "PBEsol": -0.69, "RPBE": -0.72}, "substitution_energy_eV": {"r²SCAN": 1.2, "PBEsol": 1.1, "RPBE": 1.07}, "binding_to_the_vacancy_eV": {"r²SCAN": -0.12, "PBEsol": -0.05, "RPBE": -0.11}, "activation_over_the_host's_own_atom_eV": {"r²SCAN": 0.53, "PBEsol": 0.47, "RPBE": 0.54}, "barrier_of_the_host's_own_atom_eV": {"r²SCAN": 0.56, "PBEsol": 0.5, "RPBE": 0.58}, "vacancy's_formation_energy_with_no_guest_eV": {"r²SCAN": 2.94, "PBEsol": 3.47, "RPBE": 2.65}, "log10_of_the_hop's_rate_per_s": {"100 °C": {"r²SCAN": -0.3, "PBEsol": 0.4, "RPBE": -0.8, "spread": 1.2}, "400 °C": {"r²SCAN": 5.8, "PBEsol": 6.2, "RPBE": 5.5, "spread": 0.7}}, "in_r²SCAN": {"with_no_vacancy": {"distance_from_the_site_Å": 0.1, "neighbours": {"B": {"count": 3, "shortest_Å": 2.22, "mean_Å": 2.46}, "N": {"count": 5, "shortest_Å": 2.12, "mean_Å": 2.22}, "Ti": {"count": 8, "shortest_Å": 2.81, "mean_Å": 3.08}}, "charge_e": 1.63, "volume_Å³": 12.0, "moment_μB": 0.0}, "at_the_start": {"neighbours": {"B": {"count": 3, "shortest_Å": 2.26, "mean_Å": 2.45}, "N": {"count": 5, "shortest_Å": 2.04, "mean_Å": 2.22}, "Ti": {"count": 7, "shortest_Å": 2.81, "mean_Å": 3.15}}, "charge_e": 1.86, "volume_Å³": 11.7, "moment_μB": 0.0, "atoms_near": "N -1.14 -1.51 0.77; N 0.48 -0.38 -2.06; N 1.25 -0.02 1.76; N 0.96 1.90 -0.63; B 0.03 2.20 0.55; B -1.90 -0.39 1.38; N -1.98 1.10 -1.17; B 2.42 -0.65 1.03; Ti -2.57 -0.82 -0.78; N 2.43 -1.44 -0.18; Ti -2.24 1.70 0.77; Ti 1.47 -2.00 -1.77; Ti 2.41 1.71 1.02; N -1.71 0.31 2.65; Ti -0.65 2.63 -1.73; Ti 1.84 1.20 -2.37; N 0.76 3.04 1.49; N 0.36 -3.30 -1.06"}, "at_the_top": {"neighbours": {"B": {"count": 3, "shortest_Å": 2.49, "mean_Å": 2.71}, "N": {"count": 6, "shortest_Å": 1.97, "mean_Å": 2.25}, "Ti": {"count": 6, "shortest_Å": 2.73, "mean_Å": 3.2}}, "charge_e": 2.16, "volume_Å³": 11.7, "moment_μB": 0.1, "cell's_moment_μB": 0.8, "atoms_near": "N 0.12 -1.43 -1.35; N -1.89 0.33 0.60; N 2.09 0.26 -0.46; N 0.82 1.58 1.43; N -0.11 1.25 -2.08; B 2.09 1.15 0.73; N 1.24 -1.26 2.00; Ti 1.41 0.09 -2.34; B 0.89 -2.49 -0.70; B -2.15 1.63 1.08; B 1.32 -2.50 1.16; Ti -2.84 1.09 -1.08; Ti -1.61 -2.55 -1.20; B -1.43 -2.73 1.04; Ti -2.61 -1.10 1.69; Ti 3.07 -1.17 0.65; Ti 1.68 0.45 2.87; B -0.01 -3.38 0.59; N -3.05 -1.03 -1.52"}, "moving_most_across_the_top": "the guest", "at_the_end": {"neighbours": {"B": {"count": 5, "shortest_Å": 2.39, "mean_Å": 2.5}, "N": {"count": 5, "shortest_Å": 2.06, "mean_Å": 2.21}, "Ti": {"count": 6, "shortest_Å": 2.94, "mean_Å": 3.11}}, "charge_e": 2.0, "volume_Å³": 11.4, "moment_μB": 0.0}, "jump_Å": 2.7, "neighbours_left_behind": 11, "other_atoms_that_moved_over_1_Å": [], "band": [[0.0, 0.0], [0.3, 0.26], [1.0, 0.21], [1.3, 0.19], [1.8, 0.96], [2.3, 0.11], [2.6, -0.47], [2.7, -0.61]], "moved_with_spin": false, "rise_in_the_cell's_pressure_from_start_to_top_GPa": -0.25, "estimated_change_at_a_relaxed_volume_eV": {"barrier": -0.01}}}, {"hop": 4, "cell": 3, "between_sites_of": "Ti", "barrier_eV": {"r²SCAN": 1.16, "PBEsol": 1.26, "RPBE": 1.13}, "end_over_start_eV": {"r²SCAN": -1.01, "PBEsol": -0.92, "RPBE": -0.97}, "substitution_energy_eV": {"r²SCAN": 1.27, "PBEsol": 1.19, "RPBE": 1.1}, "binding_to_the_vacancy_eV": {"r²SCAN": 0.05, "PBEsol": 0.16, "RPBE": 0.02}, "activation_over_the_host's_own_atom_eV": {"r²SCAN": 0.05, "PBEsol": -0.01, "RPBE": 0.08}, "barrier_of_the_host's_own_atom_eV": {"r²SCAN": 1.06, "PBEsol": 1.11, "RPBE": 1.04}, "vacancy's_formation_energy_with_no_guest_eV": {"PBEsol": 3.96, "RPBE": 3.14}, "log10_of_the_hop's_rate_per_s": {"100 °C": {"r²SCAN": -2.8, "PBEsol": -4.1, "RPBE": -2.4, "spread": 1.7}, "400 °C": {"r²SCAN": 4.5, "PBEsol": 3.7, "RPBE": 4.7, "spread": 1.0}}, "in_r²SCAN": {"with_no_vacancy": {"distance_from_the_site_Å": 0.1, "neighbours": {"B": {"count": 3, "shortest_Å": 2.4, "mean_Å": 2.44}, "N": {"count": 4, "shortest_Å": 2.01, "mean_Å": 2.09}, "Ti": {"count": 6, "shortest_Å": 2.68, "mean_Å": 2.9}}, "charge_e": 1.56, "volume_Å³": 12.1, "moment_μB": 0.0}, "at_the_start": {"neighbours": {"B": {"count": 3, "shortest_Å": 2.38, "mean_Å": 2.47}, "N": {"count": 4, "shortest_Å": 2.0, "mean_Å": 2.07}, "Ti": {"count": 5, "shortest_Å": 2.88, "mean_Å": 2.99}}, "charge_e": 1.81, "volume_Å³": 12.2, "moment_μB": 0.0, "atoms_near": "N -0.79 -0.06 -1.84; N -1.67 0.30 1.08; N 1.58 -1.34 -0.45; N 1.52 1.43 -0.54; B -1.42 -1.02 1.62; B 0.34 2.34 -0.70; B 1.28 0.11 2.22; Ti -1.57 2.23 0.92; Ti 0.96 -1.19 -2.44; Ti 2.94 0.08 -0.16; Ti 0.70 -2.84 0.72; Ti 1.82 2.35 1.22; N 2.67 0.54 1.90; N 0.03 3.32 0.42; B -1.42 -0.71 -2.97; N 0.23 2.62 -2.15"}, "at_the_top": {"neighbours": {"B": {"count": 2, "shortest_Å": 2.17, "mean_Å": 2.54}, "N": {"count": 4, "shortest_Å": 2.07, "mean_Å": 2.11}, "Ti": {"count": 6, "shortest_Å": 2.87, "mean_Å": 3.24}}, "charge_e": 1.91, "volume_Å³": 12.7, "moment_μB": 0.0, "atoms_near": "N 1.96 -0.58 -0.36; N -0.84 0.99 -1.62; N -1.04 1.22 1.40; N -0.36 -2.13 -0.20; B -1.06 -0.14 1.89; N 1.86 2.11 -0.33; Ti 1.49 -2.18 1.13; Ti 1.60 -0.42 -2.36; B -0.97 0.06 -2.75; B 0.65 -2.63 -1.18; Ti -1.62 -2.27 1.42; B 1.92 0.48 2.64; B 0.90 3.14 -0.58; Ti 3.31 0.85 0.05; N 0.61 -2.24 -2.56; Ti -1.20 3.07 1.12"}, "moving_most_across_the_top": "the guest", "at_the_end": {"neighbours": {"B": {"count": 3, "shortest_Å": 2.38, "mean_Å": 2.55}, "N": {"count": 5, "shortest_Å": 2.13, "mean_Å": 2.19}, "Ti": {"count": 7, "shortest_Å": 2.87, "mean_Å": 3.07}}, "charge_e": 1.84, "volume_Å³": 11.9, "moment_μB": 0.0}, "jump_Å": 2.65, "neighbours_left_behind": 8, "other_atoms_that_moved_over_1_Å": [], "band": [[0.0, 0.0], [0.2, 0.25], [0.6, 0.85], [0.9, 1.15], [1.3, 1.05], [1.6, 1.01], [2.0, 0.76], [2.5, -0.47], [2.6, -0.95]], "moved_with_spin": false, "rise_in_the_cell's_pressure_from_start_to_top_GPa": -0.28, "estimated_change_at_a_relaxed_volume_eV": {"barrier": 0.0}}}], "run_times": ["r²SCAN relaxations and elastic bands in our DFT code, for a hop into a vacancy, 4 runs (119 atoms): 24 to 37 s each on one H200.", "searches for lower electronic states, and single points in r²SCAN, PBEsol and RPBE, in our DFT code, 6 runs (119 to 120 atoms): 26 to 88 s each on one H200.", "a search for paths on the learned potential PET-MAD-S 1.6, 4 runs (119 atoms): 455 to 907 s each on 4 vCPUs (AMD EPYC, Intel Xeon).", "r²SCAN relaxations and elastic bands in our DFT code, for a hop into a vacancy, 4 runs (119 atoms): 25 to 40 s each on one H100.", "searches for lower electronic states, and single points in r²SCAN, PBEsol and RPBE, in our DFT code, 9 runs (119 to 120 atoms): 27 to 91 s each on one H100.", "r²SCAN relaxations in our DFT code, of a guest on the host's site, 4 runs (120 atoms): 127 to 206 s each on 8 vCPUs (AMD EPYC 9755, Intel Xeon).", "r²SCAN relaxation of an element's crystal in our DFT code, 2 runs (1 to 2 atoms): 9 to 12 s each on 8 vCPUs (AMD EPYC).", "PBEsol relaxation of an element's crystal in our DFT code, 2 runs (1 to 2 atoms): 7 to 8 s each on 8 vCPUs (AMD EPYC).", "RPBE relaxation of an element's crystal in our DFT code, 2 runs (1 to 2 atoms): 6 to 8 s each on 8 vCPUs (AMD EPYC)."]}